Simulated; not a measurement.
{"formula": "Er2Cu2O5", "space_group": "Pna2_1", "property": "infrared spectrum", "method": {"name": "r²SCAN, from the harmonic vibrations at Γ and the Born charges, with those charges from Berry phases, and with the electronic permittivity in HSE06", "program": "our DFT code", "known_error": "In our tests of r²SCAN on 200 measured infrared and Raman lines of 41 crystals, half of the frequencies were within 1.6% and nine in ten within 7%, soft ones worst, but no intensity was compared with a measurement; none of those tests used our PAW files with 4f in the core or was on a magnet."}, "notes": ["In our tests HSE06's electronic permittivity was 5% below the measured one in MnO, and 7 to 25% below PBEsol+U's in four oxides.", "By symmetry, the optical modes are 27A2, seen in Raman spectra alone; and 26A1 + 26B1 + 26B2, seen in both Raman and infrared spectra.", "Only a few kinds of bond are examined in naming a mode's motion, so it may also stretch others.", "The lines are at their harmonic, transverse frequencies. Stability away from Γ wasn't calculated. Intensities are areas, averaged over directions and for a mole of the formula as it's written. A relative one has the largest as 100, and is null where symmetry forbids the line. Brackets give the direction of the field that is absorbed. Only the main shares of the kinetic energy are given.", "The remaining notes are on the crystal's structure and ground state.", "Er is calculated as trivalent, with its 4f electrons held in the core, so their moment and levels are left out. Its PAW file is pslibrary's, regenerated with an added f projector that was set by agreement with VASP.", "r²SCAN can choose the wrong magnetic order, or give one to a crystal that really has none."], "caution": "The crystal's structure or ground state is in some doubt; see the notes after the results.", "values": {"infrared_active_lines": 78, "strongest_line_cm-1": 421, "its_intensity_km_per_mol": 1379, "total_intensity_km_per_mol": 5552, "highest_polar_longitudinal_frequency_cm-1": 647, "lines": [{"frequency_cm-1": 56, "symmetry": "A2", "relative_intensity": null, "raman_active": true, "kinetic_energy": "Er 83%"}, {"frequency_cm-1": 61, "symmetry": "A1 (∥ c)", "relative_intensity": 0, "raman_active": true, "kinetic_energy": "Er 74%"}, {"frequency_cm-1": 62, "symmetry": "B1 (∥ a)", "relative_intensity": 0, "raman_active": true, "kinetic_energy": "Er 79%"}, {"frequency_cm-1": 64, "symmetry": "A2", "relative_intensity": null, "raman_active": true, "kinetic_energy": "Er 70%, Cu 20%"}, {"frequency_cm-1": 66, "symmetry": "A1 (∥ c)", "relative_intensity": 0, "raman_active": true, "kinetic_energy": "Er 66%, Cu 19%"}, {"frequency_cm-1": 72, "symmetry": "B2 (∥ b)", "relative_intensity": 0, "raman_active": true, "kinetic_energy": "Er 81%"}, {"frequency_cm-1": 73, "symmetry": "B1 (∥ a)", "relative_intensity": 0, "raman_active": true, "kinetic_energy": "Er 88%"}, {"frequency_cm-1": 76, "symmetry": "A1 (∥ c)", "relative_intensity": 0, "raman_active": true, "kinetic_energy": "Er 87%"}, {"frequency_cm-1": 77, "symmetry": "A2", "relative_intensity": null, "raman_active": true, "kinetic_energy": "Er 75%, Cu 16%"}, {"frequency_cm-1": 81, "symmetry": "B2 (∥ b)", "relative_intensity": 0, "raman_active": true, "kinetic_energy": "Er 84%"}, {"frequency_cm-1": 86, "symmetry": "A1 (∥ c)", "relative_intensity": 0, "raman_active": true, "kinetic_energy": "Er 66%, Cu 22%"}, {"frequency_cm-1": 88, "symmetry": "A2", "relative_intensity": null, "raman_active": true, "kinetic_energy": "Er 83%"}, {"frequency_cm-1": 91, "symmetry": "B2 (∥ b)", "relative_intensity": 0, "raman_active": true, "kinetic_energy": "Er 84%"}, {"frequency_cm-1": 111, "symmetry": "B1 (∥ a)", "relative_intensity": 0, "raman_active": true, "kinetic_energy": "Er 67%, Cu 22%"}, {"frequency_cm-1": 114, "symmetry": "B2 (∥ b)", "relative_intensity": 0, "raman_active": true, "kinetic_energy": "Er 64%, Cu 25%"}, {"frequency_cm-1": 114, "symmetry": "A2", "relative_intensity": null, "raman_active": true, "kinetic_energy": "Er 62%, Cu 27%"}, {"frequency_cm-1": 121, "symmetry": "B1 (∥ a)", "relative_intensity": 0, "raman_active": true, "kinetic_energy": "Er 55%, Cu 42%"}, {"frequency_cm-1": 122, "symmetry": "B2 (∥ b)", "relative_intensity": 0, "raman_active": true, "kinetic_energy": "Cu 92%"}, {"frequency_cm-1": 122, "symmetry": "A2", "relative_intensity": null, "raman_active": true, "kinetic_energy": "Cu 93%"}, {"frequency_cm-1": 123, "symmetry": "A1 (∥ c)", "relative_intensity": 0, "raman_active": true, "kinetic_energy": "Cu 78%, Er 17%"}, {"frequency_cm-1": 124, "symmetry": "B1 (∥ a)", "relative_intensity": 0, "raman_active": true, "kinetic_energy": "Cu 88%"}, {"frequency_cm-1": 125, "symmetry": "A1 (∥ c)", "relative_intensity": 0, "raman_active": true, "kinetic_energy": "Cu 66%, Er 29%"}, {"frequency_cm-1": 133, "symmetry": "B2 (∥ b)", "relative_intensity": 3, "raman_active": true, "kinetic_energy": "Cu 68%, Er 30%"}, {"frequency_cm-1": 134, "symmetry": "A2", "relative_intensity": null, "raman_active": true, "kinetic_energy": "Cu 63%, Er 35%"}, {"frequency_cm-1": 135, "symmetry": "A1 (∥ c)", "relative_intensity": 0, "raman_active": true, "kinetic_energy": "Cu 55%, Er 43%"}, {"frequency_cm-1": 136, "symmetry": "B1 (∥ a)", "relative_intensity": 0, "raman_active": true, "kinetic_energy": "Cu 50%, Er 48%"}, {"frequency_cm-1": 153, "symmetry": "A2", "relative_intensity": null, "raman_active": true, "kinetic_energy": "Er 60%, Cu 32%"}, {"frequency_cm-1": 153, "symmetry": "B2 (∥ b)", "relative_intensity": 0, "raman_active": true, "kinetic_energy": "Er 62%, Cu 30%"}, {"frequency_cm-1": 155, "symmetry": "B1 (∥ a)", "relative_intensity": 0, "raman_active": true, "kinetic_energy": "Er 86%"}, {"frequency_cm-1": 166, "symmetry": "B1 (∥ a)", "relative_intensity": 5, "raman_active": true, "kinetic_energy": "Cu 49%, Er 38%"}, {"frequency_cm-1": 176, "symmetry": "A2", "relative_intensity": null, "raman_active": true, "kinetic_energy": "Er 43%, Cu 35%, O 22%"}, {"frequency_cm-1": 176, "symmetry": "B2 (∥ b)", "relative_intensity": 2, "raman_active": true, "kinetic_energy": "Er 42%, Cu 36%, O 21%"}, {"frequency_cm-1": 190, "symmetry": "A1 (∥ c)", "relative_intensity": 12, "raman_active": true, "kinetic_energy": "Cu 53%, Er 30%, O 17%"}, {"frequency_cm-1": 191, "symmetry": "B1 (∥ a)", "relative_intensity": 1, "raman_active": true, "kinetic_energy": "Cu 69%, Er 18%"}, {"frequency_cm-1": 193, "symmetry": "A2", "relative_intensity": null, "raman_active": true, "kinetic_energy": "Cu 67%, Er 17%, O 15%"}, {"frequency_cm-1": 193, "symmetry": "B2 (∥ b)", "relative_intensity": 0, "raman_active": true, "kinetic_energy": "Cu 68%, Er 18%"}, {"frequency_cm-1": 203, "symmetry": "A1 (∥ c)", "relative_intensity": 2, "raman_active": true, "kinetic_energy": "Er 66%, Cu 26%"}, {"frequency_cm-1": 205, "symmetry": "B1 (∥ a)", "relative_intensity": 0, "raman_active": true, "kinetic_energy": "Cu 78%, O 20%"}, {"frequency_cm-1": 212, "symmetry": "A1 (∥ c)", "relative_intensity": 0, "raman_active": true, "kinetic_energy": "Cu 53%, Er 25%, O 22%"}, {"frequency_cm-1": 215, "symmetry": "B2 (∥ b)", "relative_intensity": 7, "raman_active": true, "kinetic_energy": "Cu 50%, Er 27%, O 23%"}, {"frequency_cm-1": 216, "symmetry": "A2", "relative_intensity": null, "raman_active": true, "kinetic_energy": "Cu 51%, Er 26%, O 23%"}, {"frequency_cm-1": 249, "symmetry": "A2", "relative_intensity": null, "raman_active": true, "kinetic_energy": "Cu 73%, O 16%"}, {"frequency_cm-1": 250, "symmetry": "B2 (∥ b)", "relative_intensity": 0, "raman_active": true, "kinetic_energy": "Cu 74%, O 15%"}, {"frequency_cm-1": 250, "symmetry": "A1 (∥ c)", "relative_intensity": 0, "raman_active": true, "kinetic_energy": "Cu 57%, O 34%"}, {"frequency_cm-1": 259, "symmetry": "B1 (∥ a)", "relative_intensity": 0, "raman_active": true, "kinetic_energy": "Cu 56%, O 34%"}, {"frequency_cm-1": 291, "symmetry": "B1 (∥ a)", "relative_intensity": 3, "raman_active": true, "kinetic_energy": "O 91%"}, {"frequency_cm-1": 294, "symmetry": "A2", "relative_intensity": null, "raman_active": true, "kinetic_energy": "O 88%"}, {"frequency_cm-1": 295, "symmetry": "A1 (∥ c)", "relative_intensity": 0, "raman_active": true, "kinetic_energy": "O 89%"}, {"frequency_cm-1": 299, "symmetry": "A1 (∥ c)", "relative_intensity": 0, "raman_active": true, "kinetic_energy": "O 81%"}, {"frequency_cm-1": 299, "symmetry": "B1 (∥ a)", "relative_intensity": 3, "raman_active": true, "kinetic_energy": "O 87%"}, {"frequency_cm-1": 306, "symmetry": "B2 (∥ b)", "relative_intensity": 8, "raman_active": true, "kinetic_energy": "O 92%"}, {"frequency_cm-1": 311, "symmetry": "B2 (∥ b)", "relative_intensity": 65, "raman_active": true, "kinetic_energy": "O 82%"}, {"frequency_cm-1": 316, "symmetry": "A2", "relative_intensity": null, "raman_active": true, "kinetic_energy": "O 85%"}, {"frequency_cm-1": 317, "symmetry": "B1 (∥ a)", "relative_intensity": 0, "raman_active": true, "kinetic_energy": "O 73%, Cu 20%", "motion": "stretches Cu–O"}, {"frequency_cm-1": 323, "symmetry": "B2 (∥ b)", "relative_intensity": 8, "raman_active": true, "kinetic_energy": "O 96%", "motion": "stretches Cu–O"}, {"frequency_cm-1": 324, "symmetry": "A2", "relative_intensity": null, "raman_active": true, "kinetic_energy": "O 95%", "motion": "stretches Cu–O"}, {"frequency_cm-1": 326, "symmetry": "B1 (∥ a)", "relative_intensity": 4, "raman_active": true, "kinetic_energy": "O 95%", "motion": "stretches Cu–O"}, {"frequency_cm-1": 328, "symmetry": "A1 (∥ c)", "relative_intensity": 0, "raman_active": true, "kinetic_energy": "O 81%", "motion": "stretches Cu–O"}, {"frequency_cm-1": 344, "symmetry": "A2", "relative_intensity": null, "raman_active": true, "kinetic_energy": "O 91%"}, {"frequency_cm-1": 352, "symmetry": "B2 (∥ b)", "relative_intensity": 0, "raman_active": true, "kinetic_energy": "O 86%"}, {"frequency_cm-1": 354, "symmetry": "A1 (∥ c)", "relative_intensity": 5, "raman_active": true, "kinetic_energy": "O 96%"}, {"frequency_cm-1": 359, "symmetry": "A2", "relative_intensity": null, "raman_active": true, "kinetic_energy": "O 90%"}, {"frequency_cm-1": 360, "symmetry": "A1 (∥ c)", "relative_intensity": 1, "raman_active": true, "kinetic_energy": "O 95%"}, {"frequency_cm-1": 360, "symmetry": "B2 (∥ b)", "relative_intensity": 0, "raman_active": true, "kinetic_energy": "O 94%"}, {"frequency_cm-1": 362, "symmetry": "B2 (∥ b)", "relative_intensity": 3, "raman_active": true, "kinetic_energy": "O 97%"}, {"frequency_cm-1": 364, "symmetry": "B1 (∥ a)", "relative_intensity": 1, "raman_active": true, "kinetic_energy": "O 98%"}, {"frequency_cm-1": 371, "symmetry": "A2", "relative_intensity": null, "raman_active": true, "kinetic_energy": "O 97%"}, {"frequency_cm-1": 372, "symmetry": "B1 (∥ a)", "relative_intensity": 5, "raman_active": true, "kinetic_energy": "O 98%"}, {"frequency_cm-1": 374, "symmetry": "B2 (∥ b)", "relative_intensity": 6, "raman_active": true, "kinetic_energy": "O 74%, Cu 26%", "motion": "stretches Cu–O"}, {"frequency_cm-1": 377, "symmetry": "A2", "relative_intensity": null, "raman_active": true, "kinetic_energy": "O 74%, Cu 25%", "motion": "stretches Cu–O"}, {"frequency_cm-1": 384, "symmetry": "A1 (∥ c)", "relative_intensity": 9, "raman_active": true, "kinetic_energy": "O 92%"}, {"frequency_cm-1": 395, "symmetry": "A1 (∥ c)", "relative_intensity": 63, "raman_active": true, "kinetic_energy": "O 79%, Cu 20%", "motion": "stretches Cu–O"}, {"frequency_cm-1": 398, "symmetry": "A1 (∥ c)", "relative_intensity": 0, "raman_active": true, "kinetic_energy": "O 76%, Cu 23%", "motion": "stretches Cu–O"}, {"frequency_cm-1": 411, "symmetry": "A1 (∥ c)", "relative_intensity": 0, "raman_active": true, "kinetic_energy": "O 89%", "motion": "stretches Cu–O"}, {"frequency_cm-1": 416, "symmetry": "B1 (∥ a)", "relative_intensity": 1, "raman_active": true, "kinetic_energy": "O 84%, Cu 15%", "motion": "stretches Cu–O"}, {"frequency_cm-1": 421, "symmetry": "B1 (∥ a)", "relative_intensity": 100, "raman_active": true, "kinetic_energy": "O 77%, Cu 20%", "motion": "stretches Cu–O"}, {"frequency_cm-1": 426, "symmetry": "B2 (∥ b)", "relative_intensity": 0, "raman_active": true, "kinetic_energy": "O 86%", "motion": "stretches Cu–O"}, {"frequency_cm-1": 427, "symmetry": "A2", "relative_intensity": null, "raman_active": true, "kinetic_energy": "O 85%", "motion": "stretches Cu–O"}, {"frequency_cm-1": 441, "symmetry": "A2", "relative_intensity": null, "raman_active": true, "kinetic_energy": "O 95%", "motion": "stretches Cu–O"}, {"frequency_cm-1": 442, "symmetry": "B2 (∥ b)", "relative_intensity": 0, "raman_active": true, "kinetic_energy": "O 95%", "motion": "stretches Cu–O"}, {"frequency_cm-1": 447, "symmetry": "A1 (∥ c)", "relative_intensity": 47, "raman_active": true, "kinetic_energy": "O 87%"}, {"frequency_cm-1": 453, "symmetry": "B1 (∥ a)", "relative_intensity": 0, "raman_active": true, "kinetic_energy": "O 89%", "motion": "stretches Cu–O"}, {"frequency_cm-1": 481, "symmetry": "A1 (∥ c)", "relative_intensity": 0, "raman_active": true, "kinetic_energy": "O 88%", "motion": "stretches Cu–O"}, {"frequency_cm-1": 488, "symmetry": "B1 (∥ a)", "relative_intensity": 13, "raman_active": true, "kinetic_energy": "O 91%", "motion": "stretches Cu–O"}, {"frequency_cm-1": 496, "symmetry": "B2 (∥ b)", "relative_intensity": 0, "raman_active": true, "kinetic_energy": "O 97%"}, {"frequency_cm-1": 496, "symmetry": "A2", "relative_intensity": null, "raman_active": true, "kinetic_energy": "O 96%", "motion": "stretches Cu–O"}, {"frequency_cm-1": 509, "symmetry": "B2 (∥ b)", "relative_intensity": 1, "raman_active": true, "kinetic_energy": "O 90%", "motion": "stretches Cu–O"}, {"frequency_cm-1": 510, "symmetry": "A2", "relative_intensity": null, "raman_active": true, "kinetic_energy": "O 91%", "motion": "stretches Cu–O"}, {"frequency_cm-1": 519, "symmetry": "A1 (∥ c)", "relative_intensity": 0, "raman_active": true, "kinetic_energy": "O 98%"}, {"frequency_cm-1": 524, "symmetry": "B1 (∥ a)", "relative_intensity": 0, "raman_active": true, "kinetic_energy": "O 96%", "motion": "stretches Cu–O"}, {"frequency_cm-1": 527, "symmetry": "A2", "relative_intensity": null, "raman_active": true, "kinetic_energy": "O 95%", "motion": "stretches Cu–O"}, {"frequency_cm-1": 527, "symmetry": "B2 (∥ b)", "relative_intensity": 0, "raman_active": true, "kinetic_energy": "O 96%", "motion": "stretches Cu–O"}, {"frequency_cm-1": 536, "symmetry": "B1 (∥ a)", "relative_intensity": 2, "raman_active": true, "kinetic_energy": "O 96%", "motion": "stretches Cu–O"}, {"frequency_cm-1": 550, "symmetry": "B2 (∥ b)", "relative_intensity": 0, "raman_active": true, "kinetic_energy": "O 94%", "motion": "stretches Cu–O"}, {"frequency_cm-1": 551, "symmetry": "A2", "relative_intensity": null, "raman_active": true, "kinetic_energy": "O 94%", "motion": "stretches Cu–O"}, {"frequency_cm-1": 553, "symmetry": "A1 (∥ c)", "relative_intensity": 6, "raman_active": true, "kinetic_energy": "O 100%", "motion": "stretches Cu–O"}, {"frequency_cm-1": 594, "symmetry": "B1 (∥ a)", "relative_intensity": 0, "raman_active": true, "kinetic_energy": "O 94%", "motion": "stretches Cu–O"}, {"frequency_cm-1": 596, "symmetry": "A1 (∥ c)", "relative_intensity": 0, "raman_active": true, "kinetic_energy": "O 97%", "motion": "stretches Cu–O"}, {"frequency_cm-1": 615, "symmetry": "B1 (∥ a)", "relative_intensity": 4, "raman_active": true, "kinetic_energy": "O 92%", "motion": "stretches Cu–O"}, {"frequency_cm-1": 620, "symmetry": "B1 (∥ a)", "relative_intensity": 0, "raman_active": true, "kinetic_energy": "O 97%"}, {"frequency_cm-1": 629, "symmetry": "B2 (∥ b)", "relative_intensity": 2, "raman_active": true, "kinetic_energy": "O 91%", "motion": "stretches Cu–O"}, {"frequency_cm-1": 630, "symmetry": "A2", "relative_intensity": null, "raman_active": true, "kinetic_energy": "O 91%", "motion": "stretches Cu–O"}, {"frequency_cm-1": 636, "symmetry": "A1 (∥ c)", "relative_intensity": 0, "raman_active": true, "kinetic_energy": "O 99%"}, {"frequency_cm-1": 637, "symmetry": "A2", "relative_intensity": null, "raman_active": true, "kinetic_energy": "O 96%"}, {"frequency_cm-1": 639, "symmetry": "B2 (∥ b)", "relative_intensity": 0, "raman_active": true, "kinetic_energy": "O 96%"}]}, "structure": {"cell": {"a": 10.733, "b": 3.448, "c": 12.366}, "sites": [["Er", "4a", 0.0428, 0.2192, 0], ["Er", "4a", 0.2075, 0.2184, 0.3287], ["Cu", "4a", 0.0113, 0.3426, 0.7169], ["Cu", "4a", 0.2381, 0.153, 0.6125], ["O", "4a", 0.0718, 0.2792, 0.5664], ["O", "4a", 0.0759, 0.7247, 0.3561], ["O", "4a", 0.1248, 0.3335, 0.1644], ["O", "4a", 0.1744, 0.7212, 0.9734], ["O", "4a", 0.1774, 0.215, 0.7635]], "relaxed_in": "r²SCAN", "starting_structure": "a measured one from the Crystallography Open Database"}, "ground_state": {"method": "r²SCAN", "program": "our DFT code", "energy_above_hull_meV_per_atom": 30, "magnetic_order_without_4f_moments": "antiferromagnetic"}, "notes_on_the_results": {"notes": ["The Born charges, as means over directions and each element's atoms, are 3.95 for Er, 1.65 for Cu and −2.24 for O. A line's dipole needn't follow from the mean Born charges, since their principal values run from 0.79 to 2.36 for Cu and from −2.98 to −1.82 for O.", "The remaining notes are on the crystal's structure and ground state.", "Without a U, the gap in r²SCAN of a compound with moments on an open d shell can be several times too narrow."]}, "run_times": {"this_property": ["Our DFT code, r²SCAN finite-difference Γ-point phonons with their ground state (36 atoms, 60 k-points, spin-polarised): 2.0 h on 16 vCPUs (AMD EPYC).", "Our DFT code, r²SCAN single point with Berry-phase polarisation, 55 runs (36 atoms, 132 k-points, spin-polarised): 87 s to 9.7 min each on 16 vCPUs, summing to 2.8 h.", "Our DFT code, HSE06 single point (36 atoms, 20 k-points, spin-polarised): 15 min on 16 vCPUs (AMD EPYC).", "Our DFT code, HSE06 DFPT permittivity and Born charges with their ground state (36 atoms, 20 k-points, spin-polarised): 92 min on 32 vCPUs (Intel Xeon).", "Together these used 130 vCPU-hours."]}}